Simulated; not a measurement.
{"formula": "AlSiSe", "space_group": "R-3m", "property": "Seebeck coefficient against doping and temperature", "of": {"carriers": "electrons"}, "method": {"name": "Boltzmann equation at a constant relaxation time, on HSE06's bands with spin–orbit coupling, as our own script fitted them to its levels and r²SCAN's", "program": "The DFT code and BoltzTraP2 26.3.1", "known_error": "In our only tests with gaps over 1 eV in r²SCAN, on three oxides and TiCoSb, whose gaps reach 2.2 eV, it fell short of all 14 measured coefficients, typically by a third. Our checks add no k-points between the lines that a note describes, so a value can occasionally be off by several times what they show, above all where many bands cross near an edge, as in a supercell."}, "notes": ["Each mass is that of one parabolic band with as many electrons and the same conductivity or Seebeck coefficient.", "The values without an axis are for grains of all orientations side by side.", "While one sign of carrier conducts, the coefficient depends on how the relaxation time changes with energy, and not on its length. The second set of values has scattering in proportion to the density of states, which in doped crystals missed measurements by more, nearly always falling short, and sometimes had the wrong sign.", "The highest power factor is sought among the dopings of 10¹⁷ to 10²¹ per cm³ that give the coefficient the carriers' own sign, and leave the Fermi level within 0.5 eV of the gap.", "Doping only moves the Fermi level in the static crystal's bands, which is crude at 10²¹ per cm³. Phonon drag and polarons are left out, and whether the crystal can be so doped or so heated isn't calculated.", "The remaining notes are on the crystal's structure and ground state.", "The gap in r²SCAN+rVV10 is typically 20 to 30% too narrow, by our tests."], "values": {"net_doping_per_cm3": [1e+18, 1e+19, 1e+20, 1e+21], "seebeck_coefficient_microvolt_per_K": {"300 K": [-542, -344, -157, -38], "600 K": [-624, -426, -232, -76], "900 K": [-675, -477, -281, -113]}, "seebeck_coefficient_with_scattering_by_density_of_states_microvolt_per_K": {"300 K": [-508, -312, -128, -17], "600 K": [-585, -387, -194, -37], "900 K": [-628, -430, -234, -60]}, "seebeck_coefficient_by_axis_microvolt_per_K": {"a": {"300 K": [-538, -340, -154, -38], "600 K": [-621, -423, -230, -81], "900 K": [-676, -478, -284, -124]}, "c": {"300 K": [-553, -355, -166, -37], "600 K": [-631, -433, -238, -65], "900 K": [-671, -473, -276, -87]}}, "conductivity_over_relaxation_time_1e18_per_ohm_m_s": {"300 K": [0.048, 0.48, 4.9, 44], "600 K": [0.048, 0.48, 4.7, 43], "900 K": [0.046, 0.46, 4.5, 41]}, "conductivity_over_relaxation_time_by_axis_1e18_per_ohm_m_s": {"a": {"300 K": [0.052, 0.52, 5.1, 44], "600 K": [0.05, 0.5, 4.9, 43], "900 K": [0.047, 0.47, 4.7, 43]}, "c": {"300 K": [0.041, 0.41, 4.3, 44], "600 K": [0.044, 0.44, 4.4, 41], "900 K": [0.042, 0.42, 4.2, 36]}}, "undoped_seebeck_coefficient_microvolt_per_K": {"900 K": 29}, "undoped_seebeck_coefficient_with_scattering_by_density_of_states_microvolt_per_K": {"900 K": 318}, "undoped_seebeck_coefficient_by_axis_microvolt_per_K": {"a": {"900 K": -410}, "c": {"900 K": 452}}, "undoped_conductivity_over_relaxation_time_1e18_per_ohm_m_s": {"900 K": 0.00021}, "undoped_conductivity_over_relaxation_time_by_axis_1e18_per_ohm_m_s": {"a": {"900 K": 0.00015}, "c": {"900 K": 0.00031}}, "undoped_carriers_of_each_sign_per_cm3": {"900 K": 2200000000000000.0}, "fermi_level_above_the_conduction_band_bottom_eV": {"300 K": [-0.1, -0.04, 0.04, 0.25], "600 K": [-0.25, -0.13, 0.0, 0.24], "900 K": [-0.42, -0.24, -0.05, 0.22]}, "conductivity_mass_in_electron_masses": {"300 K": [0.58, 0.58, 0.58, 0.64], "600 K": [0.59, 0.59, 0.6, 0.66], "900 K": [0.62, 0.62, 0.62, 0.69]}, "seebeck_mass_in_electron_masses": {"300 K": [1.5, 1.5, 1.4, 1.3], "600 K": [1.4, 1.4, 1.4, 1.3], "900 K": [1.4, 1.4, 1.4, 1.4]}, "highest_power_factor_over_relaxation_time_1e10_W_per_m_K2_s": {"300 K": 12, "600 K": 30, "900 K": 53}, "doping_at_that_power_factor_per_cm3": {"300 K": 1e+20, "600 K": 3e+20, "900 K": 6e+20}, "seebeck_coefficient_at_that_power_factor_microvolt_per_K": {"300 K": -141, "600 K": -146, "900 K": -143}, "gap_of_these_bands_eV": 1.75}, "structure": {"cell": {"a": 3.802, "c": 33.659}, "sites": [["Al", "6c", 0, 0, 0.2508], ["Si", "6c", 0, 0, 0.1787], ["Se", "6c", 0, 0, 0.3831]], "relaxed_in": "r²SCAN+rVV10", "starting_structure": "a calculated one, made by putting other elements into a structure from the Materials Project or the Crystallography Open Database and relaxing it with the learned potential PET-OMat"}, "ground_state": {"method": "r²SCAN+rVV10", "program": "dft", "energy_above_hull_meV_per_atom": 0, "magnetic_order": "none"}, "notes_on_the_results": {"notes": ["The bands are r²SCAN's, corrected by a fit to HSE06's own levels at 55 k-points. Near the edges the fit misses a point that is left out of it by about 2 meV, on average.", "The bands have a gap of 1.75 eV, against a gap of 1.42 eV in r²SCAN with spin–orbit coupling.", "Within 0.3 eV of their bottom, the conduction bands have minima at the zone-boundary point k = (0, 0.5, 1) (3 valleys). Here k is in the reciprocal axes of the conventional cell. Valleys with a barrier of under 15 meV between them count as one. Where two bands cross, the interpolation can make the crossing look like a valley.", "The sums count the calculated bands' states within 1.2 eV of the band edges, with BoltzTraP2's limit on the Fermi function's argument (fd._FD_XMAX) set to 60. For the second set, our script finds the mean squared velocity at each energy in bins of 0.005 meV, on up to eight randomly shifted k-meshes.", "BoltzTraP2 interpolated the bands from 1,113 k-points that symmetry leaves distinct, and misses further points near the edges by about 1 meV. The crystal's lattice planes lie up to 11.2 Å apart, so each k-point near a band edge was put on a line of 16 across the zone, at right angles to those planes. As a check, the sums were repeated with lines of half as many, and with a Fourier series that is smoother from one line to the next, each time with other random shifts. That changes the given tables of Seebeck coefficients and conductivities by 2% or less, with a coefficient's size taken as at least 86 μV/K and at most 500.", "The undoped values hang on the gap, and the coefficient above all on the assumption that electrons and holes have the same relaxation time. At 900 K they hold only for a perfect crystal, since a real one's defects can outnumber so few carriers. At 300 and 600 K so few carriers cross the gap that they aren't given."]}, "run_times": {"this_property": ["r²SCAN single point, 2 runs (6 atoms): 5 s (100 k-points) and 7 s (338 k-points) on 4 vCPUs (Intel Xeon).", "r²SCAN single point with band energies, 3 runs (6 atoms, 100 k-points): from 5 s (bands at 11 k-points) to 7 s (bands at 60 k-points) on 4 vCPUs (AMD EPYC), summing to 18 s.", "r²SCAN+SOC single point with band energies, 3 runs (6 atoms, 100 k-points): from 9 s (bands at 42 k-points) to 14 s (bands at 124 k-points) on 16 vCPUs (AMD EPYC), summing to 33 s.", "r²SCAN+SOC single point with band energies (6 atoms, 100 k-points, bands at 10 k-points): 10 s on 4 vCPUs (Intel Xeon).", "Gaussian-process model of a hybrid's correction to the bands, 3 runs: 1 to 2 s each on 4 vCPUs (AMD EPYC), summing to 4 s.", "HSE06+SOC single point with band energies, 2 runs (6 atoms, 64 k-points, light settings): 58 s (bands at 20 k-points) and 62 s (bands at 25 k-points) on 16 vCPUs (AMD EPYC).", "r²SCAN+SOC single point with band energies, 4 runs (6 atoms, 100 k-points): from 31 s to 32 s (both of those: bands at 223 k-points) on 16 vCPUs (Intel Xeon), summing to 2.1 min.", "BoltzTraP2, band interpolation and Boltzmann transport, 3 runs (6 atoms, 7 bands): from 31 s (565 irreducible k-points) to 50 s (1,113 irreducible k-points) on 4 vCPUs (AMD EPYC), summing to 2.1 min.", "BoltzTraP2, band interpolation and search for valleys (6 atoms, 7 bands, 226 irreducible k-points): 9 s on 4 vCPUs (AMD EPYC).", "Together these used 86 vCPU-minutes."]}}